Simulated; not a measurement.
{"formula": "NbV4Ru5", "space_group": "P4/mmm", "property": "magnetic moments under pressure", "method": {"name": "r²SCAN, from cells of slightly less and more volume with the shape and atoms relaxed, at 0 K", "program": "dft", "known_error": "In our tests of r²SCAN on three strongly magnetic metals, the net moment's fall with pressure was within 12% of the measured one in two of them, but three times too small in YFe₂, and in 29 crystals whose d ln m/d ln V was 1 or more, another meta-GGA found no magnetic order in half, and typically differed by a factor of two in the rest."}, "notes": ["The remaining notes are on the crystal's structure and ground state.", "r²SCAN can give a metal moments that are too large, or that the real one lacks, and can choose the wrong order."], "caution": "The crystal's structure or ground state is in some doubt; see the notes after the results.", "structure": {"cell": {"a": 2.954, "c": 15.935}, "sites": [["Nb", "1a", 0, 0, 0], ["V", "2g", 0, 0, 0.2096], ["V", "2g", 0, 0, 0.404], ["Ru", "1d", 0.5, 0.5, 0.5], ["Ru", "2h", 0.5, 0.5, 0.1258], ["Ru", "2h", 0.5, 0.5, 0.3107]], "relaxed_in": "r²SCAN", "starting_structure": "a calculated one from the Open Quantum Materials Database"}, "values": {"log_moment_slope_with_log_volume": 5.74, "hydrostatic_bulk_modulus_GPa": 251}, "ground_state": {"method": "r²SCAN", "program": "dft", "energy_above_hull_meV_per_atom": 23, "magnetic_order": "antiferromagnetic", "kind_of_order_is_decided_in_this_method": false}, "notes_on_the_results": {"notes": ["With 2% less and more volume (steps of 0.02 in ln V), and the shape and atoms relaxed, in the same magnetic order, the pressure changes by +5.25 and −4.79 GPa, which is a bulk modulus of 251 GPa. Each 1% of volume changes a by 0.33% and c by 0.34%.", "The integral of the spin density's size, which is 0.25 μB per atom, changes by −11.53% when squeezed and by +11.44% when stretched, so d ln m/d ln V is 5.74.", "The remaining notes are on the crystal's structure and ground state.", "The magnetic order is undecided, since the lowest states are too close to rank with confidence."]}, "run_times": {"this_property": ["r²SCAN relaxation in a fixed cell, 5 runs (20 atoms, 324 k-points, spin-polarised): from 78 s (3 steps) to 2.5 min (4 steps) on 16 vCPUs (AMD EPYC), summing to 8.9 min."]}}